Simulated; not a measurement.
{"fragment": "Ti(CH3)2Cp2", "formula": "TiC12H16", "abbreviations": {"Cp": "cyclopentadienyl, C5H5"}, "face": "C54-TiSi₂(111)", "about": "Part of a network of reactions for the thermal atomic layer deposition of TiSi2 on itself. The slab was cut from the crystal at rev-vdW-DF2's lattice (a = 4.805, b = 8.267, c = 8.541 Å), and is 6.9 Å thick, with its lowest 42% of atoms held and Si outermost. In rev-vdW-DF2 it had the lowest surface energy of 26 endings of 9 low-index faces that aren't polar, each in its smallest cell, at chemical potentials midway between those of the film's equilibria with its two neighbouring solids. In rev-vdW-DF2's tests of this slab with Cl, CO and an adatom, a finer k-mesh than the energies' moved an energy of adsorption by up to 0.01 eV (1.1%), a wider cell (where the site was the same) by 0.006 eV (0.5%), and more held layers by 0.04 eV (3.5%), where the percentages are of those energies' mean size. The film is taken to be this form of the crystal, though it may grow in another, or be amorphous.", "method": "Plane-wave PAW DFT. rev-vdW-DF2 made the structures and vibrations, from starts that learned potentials proposed, and r²SCAN+rVV10, optB88-vdW and RPBE are single points on those structures. optB88-vdW is close kin to rev-vdW-DF2, so their agreement shows little, and RPBE has no dispersion, so it binds large fragments too weakly. A star marks what is adsorbed. Each fragment is alone in its cell on a clean face, where a film that grows is crowded and rough. Energies are electronic, with no zero-point energy unless they say so. The slab is Ti32Si64, with its lowest 40 atoms held, in a cell of 1.82 nm² by 27.5 Å, with a dipole correction. Its k-mesh is 2×2 shifted for structures and 2×2 shifted for energies, which are extrapolated from a Gaussian smearing of 0.2 eV. Each energy had a search for lower electronic states. rev-vdW-DF2's also tested for a magnet, and the other methods have spin only where it found one. Free molecules and solids were relaxed in rev-vdW-DF2 too, in cells and meshes of their own, and each method has one cutoff for them and the slab. Atoms count as bonded within 1.22 times the sum of their covalent radii plus 0.1 Å, and hollows of different stacking aren't told apart. Wavenumbers are with the slab held still, so by the reduced mass the stretch of a bond to one of its atoms is too low, by up to about half where that atom is much the lighter.", "search": "The learned potential PET-MAD relaxed 112 starts, which were made by bringing the free molecule down onto the face, so a form that lies behind a barrier isn't among them. It then tried 96 changes to the lowest. Another learned potential relaxed 144 more starts. DFT relaxed 4 of the proposed structures. Its metal stayed off the slab. ", "known_errors": ["Against 9 binding energies of H, O and small molecules on Ru, Rh and Ir, derived from measurements, the mean absolute error was 0.33 eV (29% of the mean size) in rev-vdW-DF2, 0.49 (43%) in r²SCAN+rVV10, 0.33 (29%) in optB88-vdW and 0.29 (25%) in RPBE. In rev-vdW-DF2, all of them were too strong. RPBE's error is mostly that of NH₃ and two alkanes, which it binds too weakly or not at all. In rev-vdW-DF2, 7 differences between them of over 0.2 eV (0.61 on average) were 25% off, and 100% had the right sign. So rev-vdW-DF2 missed our pass mark (0.2 eV and 25%, with differences under 50% off and 85% right in sign). Trends between faces are barely tested. No measured case had a halogen, a precursor or a large ligand, or was on Mo or a compound.", "In all 26 whole reactions that were checked against tabulated enthalpies (of metal halides, carbonyls and RuO₄), all four methods put the way from the gaseous precursor to the film too far uphill, by a mean 1.6 to 1.9 eV a molecule (47% to 57% of the mean size). Their spread doesn't show this error, and how it's shared among the steps is unknown.", "A random 75 early fragments were searched again, about three times as hard and from another seed. In rev-vdW-DF2 that found a state over 0.1 eV lower (3% of a mean formation energy) in 6 of them, by at most 0.8 eV. The larger ones among them had had about 50 to 65 starts on PET-MAD, where later ones have 112."], "adsorption_energy_eV": {"reaction": "Ti(CH3)2Cp2(g) → Ti(CH3)2Cp2*", "rev-vdW-DF2": -0.67, "r²SCAN+rVV10": -0.7, "optB88-vdW": -0.81, "RPBE": 0.37, "range": "1.18 eV, 185% of their mean size (0.14 eV without RPBE)", "signs": "differ, but only by RPBE's"}, "formation_energy_eV": {"reaction": "Ti(solid) + 12 CH4(g) → Ti(CH3)2Cp2* + 16 H2(g)", "rev-vdW-DF2": 10.78, "r²SCAN+rVV10": 12.04, "optB88-vdW": 10.47, "RPBE": 13.69, "range": "3.22 eV, 27% of their mean size (1.57 eV without RPBE)", "signs": "agree"}, "desorption": {"about": "Whole, by detailed balance with an ideal gas, assuming that every collision sticks with no barrier, on 15 sites a nm². It may react sooner. The adsorbate's atoms vibrate harmonically on a rigid slab, with imaginary modes and those under 50 cm⁻¹ raised to that, which understates the entropy of what is loosely bound.", "°C": [200, 300, 400], "rev-vdW-DF2_zero_point_change_on_adsorbing_eV": 0.0, "free_energy_of_adsorption_at_10_Pa_eV": {"rev-vdW-DF2": [0.66, 0.93, 1.19], "r²SCAN+rVV10": [0.63, 0.89, 1.16], "optB88-vdW": [0.52, 0.79, 1.05]}, "log10_rate_constant_per_s": {"rev-vdW-DF2": [10.8, 11.8, 12.6], "r²SCAN+rVV10": [10.4, 11.6, 12.3], "optB88-vdW": [9.3, 10.7, 11.6], "range": [1.5, 1.1, 1.0]}, "unbound_at_this_structure_or_too_weakly_bound_for_a_rate_in": ["RPBE"]}, "in_rev-vdW-DF2": {"bonded": "no bond to the slab", "bonds_to_the_slab_Å": "none, and the nearest contact is 2.45 Å", "own_bonds_Å": {"Ti1–C2": 2.17, "Ti1–C6": 2.19, "Ti1–C10": 2.42, "Ti1–C12": 2.42, "C10–C12": 1.42, "Ti1–C14": 2.41, "C12–C14": 1.42, "Ti1–C16": 2.38, "C14–C16": 1.42, "Ti1–C18": 2.39, "C10–C18": 1.42, "C16–C18": 1.42, "Ti1–C20": 2.39, "Ti1–C22": 2.38, "C20–C22": 1.42, "Ti1–C24": 2.41, "C22–C24": 1.42, "Ti1–C26": 2.43, "C24–C26": 1.42, "Ti1–C28": 2.43, "C20–C28": 1.42, "C26–C28": 1.42}, "bader_charge_e": -0.02, "bader_charges_e": {"Ti1": 1.71, "C2": -0.37, "C6": -0.37, "C10": -0.12, "C12": -0.11, "C14": -0.11, "C16": -0.15, "C18": -0.15, "C20": -0.15, "C22": -0.15, "C24": -0.11, "C26": -0.11, "C28": -0.12}, "work_function_eV": {"clean": 4.68, "with_it": 4.32}, "largest_move_of_a_slab_atom_Å": 0.08, "wavenumbers_cm-1": "25 35 37 45 59 60 65 90 170 190 201 221 229 243 245 257 275 294 305 321 409 446 471 518 587 590 593 601 606 678 696 798 805 807 809 815 820 830 831 833 839 891 901 905 907 1006 1007 1010 1012 1016 1049 1058 1058 1061 1119 1132 1133 1250 1253 1316 1363 1368 1370 1372 1380 1397 1401 1432 1433 1435 1435 2757 2923 2963 2996 3011 3024 3115 3117 3128 3135 3137 3140 3144 3149 3159 3161", "poses_and_their_eV_above_it_on_the_structures_mesh": [["no bond to the slab", 0.0], ["no bond to the slab", 0.1]], "structure_Å": "Ti1 0.00 0.00 4.04; C2 1.58 0.12 5.53; H3 2.09 1.09 5.44; H4 1.21 0.03 6.56; H5 2.30 -0.69 5.35; C6 1.43 0.24 2.40; H7 2.16 -0.59 2.35; H8 0.81 0.24 1.47; H9 1.95 1.20 2.48; C10 -0.26 -2.08 2.83; H11 0.02 -2.14 1.78; C12 0.60 -2.35 3.93; H13 1.65 -2.62 3.87; C14 -0.14 -2.15 5.12; H15 0.24 -2.26 6.13; C16 -1.45 -1.74 4.77; H17 -2.26 -1.53 5.46; C18 -1.52 -1.70 3.35; H19 -2.40 -1.45 2.75; C20 -1.88 1.36 3.48; H21 -2.68 0.96 2.86; C22 -1.80 1.30 4.90; H23 -2.53 0.84 5.56; C24 -0.61 1.96 5.30; H25 -0.25 2.07 6.32; C26 0.04 2.43 4.13; H27 1.00 2.94 4.10; C28 -0.74 2.07 3.01; H29 -0.51 2.27 1.97"}, "run_times": ["a search for a fragment's poses with the learned potential PET-MAD (125 atoms): 930 s on 16 vCPUs (AMD EPYC).", "relaxations with a learned potential, and not DFT (125 atoms): 26 s on one shared H100.", "rev-vdW-DF2 relaxation of a slab, 5 runs (96 to 125 atoms): 48 to 1,294 s each on 16 vCPUs (AMD EPYC, Intel Xeon).", "rev-vdW-DF2 single point on a slab, with a search for lower electronic states, 3 runs (96 to 125 atoms): 40 to 261 s each on 16 vCPUs (AMD EPYC).", "r²SCAN+rVV10 single point on a slab, with a search for lower electronic states, 2 runs (96 to 125 atoms): 135 to 331 s each on 16 vCPUs (AMD EPYC, Intel Xeon).", "optB88-vdW single point on a slab, with a search for lower electronic states, 2 runs (96 to 125 atoms): 49 to 56 s each on 16 vCPUs (AMD EPYC, Intel Xeon).", "RPBE single point on a slab, with a search for lower electronic states, 2 runs (96 to 125 atoms): 27 to 73 s each on 16 vCPUs (AMD EPYC, Intel Xeon).", "rev-vdW-DF2 force constants of an adsorbate by finite differences in the DFT code, 5 runs (125 atoms): 633 to 941 s each on 16 vCPUs (AMD EPYC)."]}